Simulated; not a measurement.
{"formula": "LiBa5Nb4O15", "space_group": "R-3m", "property": "magnetic ordering temperature, exchange couplings and magnons", "method": {"name": "r²SCAN linear response, with a classical Monte Carlo", "program": "The DFT code and UppASD 6.0.2"}, "notes": ["These values belong to the calculated collinear order, which may well not be the real one, and another order would have others.", "The spins are turned slightly, with all the electrons free to relax, and the energy is mapped on E = −Σ J e·e over pairs of unit vectors, so a positive J favours parallel spins.", "The model leaves out anisotropy, which can hold a collinear order against a small gain.", "The Curie–Weiss temperature is much rougher than an ordering temperature, and can have the wrong sign where couplings compete.", "A coupling's neighbours are the number of such pairs that an atom of its first site has, on average.", "An element's sites are numbered as they come in the structure.", "The remaining notes are on the crystal's structure and ground state.", "Without a U, r²SCAN can turn an insulating oxide or halide with moments into a metal.", "r²SCAN can give a metal moments that are too large, or that the real one lacks, and can choose the wrong order."], "caution": "Some of these results are doubtful; see the notes after them.", "structure": {"cell": {"a": 5.805, "c": 35.759}, "sites": [["Li", "3a", 0, 0, 0], ["Ba", "3b", 0, 0, 0.5], ["Ba", "6c", 0, 0, 0.0967], ["Ba", "6c", 0, 0, 0.3022], ["Nb", "6c", 0, 0, 0.1997], ["Nb", "6c", 0, 0, 0.3978], ["O", "9d", 0.5, 0, 0.5], ["O", "18h", 0.1595, 0.8405, 0.6298], ["O", "18h", 0.165, 0.835, 0.2311]], "relaxed_in": "r²SCAN", "starting_structure": "a measured one from the Crystallography Open Database"}, "values": {"curie_temperature_K": null, "mean_field_temperature_K": 310, "curie_weiss_temperature_K": 307, "model_keeps_the_order": false, "magnon_bandwidth_meV": null, "mean_spins_with_what_they_induce_μB": {"Nb1": 0.47}, "chief_couplings": [{"pair": "Nb1–Nb1", "distance_Å": 4.1, "neighbours": 3, "J_meV": 24.7}, {"pair": "Nb1–Nb1", "distance_Å": 5.8, "neighbours": 6, "J_meV": 3.2}, {"pair": "Nb1–Nb1", "distance_Å": 7.11, "neighbours": 3, "J_meV": -5.2}, {"pair": "Nb1–Nb1", "distance_Å": 9.18, "neighbours": 6, "J_meV": 1.8}, {"pair": "Nb1–Nb1", "distance_Å": 10.05, "neighbours": 6, "J_meV": -1.2}, {"pair": "Nb1–Nb1", "distance_Å": 14.86, "neighbours": 12, "J_meV": -0.03}]}, "ground_state": {"method": "r²SCAN", "program": "dft", "energy_above_hull_meV_per_atom": 2, "magnetic_order": "ferromagnetic", "kind_of_order_is_decided_in_this_method": false}, "notes_on_the_results": {"notes": ["No d or f shell in it has a moment of over 0.25 μB, so the model takes the atoms with the largest moments for its spins. Such moments needn't act as rigid spins, so its temperatures may be far off.", "An oxide or a halide without a gap is often a false metal, whose couplings can be far from the real crystal's.", "In this calculation it is a metal.", "All of one atom's couplings add up to: Nb1 +79.3 meV. The model fades them out between 12 and 24 Å, and each sum is of the faded ones, though the chief couplings are given whole.", "Cooled in UppASD, the model ends in another collinear order, 0.38 meV per spin below this order. That gain is 0.9% of the cooled state's energy. In that state the Nb1–Nb1 pairs at 14.86 Å that are parallel in this order have a mean cosine of −1.00, and the Nb1–Nb1 pairs at 16.97 Å that are parallel in this order have a mean cosine of −1.00.", "In a classical Monte Carlo (UppASD) the cooled state orders at 120 K, against 310 K in mean field. Since that state isn't the collinear order that was calculated, only the mean-field figure, which is nearly the same for both, is given as a value. Moments this small change their size as they turn, which the model leaves out, so the temperatures may be wrong by a factor of two or more.", "The response is on a k-mesh of 392 points, with a smearing of 0.1 eV.", "A metal's distant couplings converge slowly. In our test on 142 metals of up to 16 atoms, by the force theorem, a k-mesh 1.5 times as fine, with the couplings faded out by 36 Å, changed the mean-field temperature by a median 1%. It changed those stiffnesses and magnon speeds that we would give as values by a median 3%, and one in ten by over 14%, and it reversed the order's stability against small turns in 9 of the metals.", "The remaining notes are on the crystal's structure and ground state.", "The magnetic order is undecided, since the lowest states are too close to rank with confidence.", "The Nb ions lie on a symmetry axis and, by a rough count from the net moment, may have their d level partly filled, and no run started from a Jahn–Teller distortion that alternates from ion to ion. So r²SCAN could have missed a gap that needs such a distortion, or an order of the orbitals or charges.", "The ground state's Fermi level lies about 0.4 eV above a gap of about 2.7 eV, with 1 electron between them for every 25 atoms. A functional without exact exchange, or a high symmetry, can spread out a carrier that the real crystal traps."]}, "run_times": {"this_property": ["r²SCAN single point (25 atoms, 49 k-points, spin-polarised, light settings): 16 s on 4 vCPUs (AMD EPYC).", "r²SCAN single point with exchange couplings (25 atoms, 392 k-points, spin-polarised): 2.9 min on 16 vCPUs (AMD EPYC).", "UppASD, classical Heisenberg Monte Carlo temperature scan with the model's ground state (2 spins and 323 couplings per cell, supercells of some thousands of spins): 5.3 min on 2 vCPUs (AMD EPYC).", "Together these used 58 vCPU-minutes."]}}